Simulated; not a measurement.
{"step": "H in the O vacancy → the vacancy + H on a nearby anion, in a cell of charge +1", "site": "a vacancy of O", "place": "1.3 Å into the amorphous Al₂O₃ from interface 2, amorphous InGa₃Zn₂O₈ over amorphous Al₂O₃", "stack": "amorphous Al₂O₃ on amorphous InGa₃Zn₂O₈", "series": ["the reactions of one O vacancy (at O194, a vacancy of O) in a stack of amorphous Al₂O₃ on amorphous InGa₃Zn₂O₈, by the reagent", "the step H in the O vacancy → the vacancy + H on a nearby anion, in a cell of charge +1, at the O vacancy of amorphous Al₂O₃ in a stack of amorphous Al₂O₃ on amorphous InGa₃Zn₂O₈, by its depth at interface 2, amorphous InGa₃Zn₂O₈ over amorphous Al₂O₃", "H in the O vacancy → the vacancy + H on a nearby anion, in a cell of charge +1, at the vacancy that O194 leaves in a stack of amorphous Al₂O₃ on amorphous InGa₃Zn₂O₈, and in stacks made from the same glass, by the channel's share of In among In and Ga"], "model": "The clean cell has 270 atoms and is 11.0 × 11.0 Å in the plane. It repeats 14 Å of amorphous InGa₃Zn₂O₈ and 11 Å of amorphous Al₂O₃, with no vacuum. The periodic stack has 14 Å of amorphous InGa₃Zn₂O₈ and 11 Å of amorphous Al₂O₃, with two abrupt interfaces and no hydrogen. Both glasses were melted and quenched together, with walls to keep their cations from mixing, on the learned potential NEP89, and then annealed on the learned potential PET-MAD, while a restraint kept the layers from polarising along the normal. This one was chosen from 8 that r²SCAN relaxed, by their energies, gaps, built-in fields and odd coordinations. It was quenched as InGaZnO₄, and Ga then replaced half of the In, evenly in depth and on the sites with fewer neighbours. r²SCAN aged it by keeping whichever of 1022 local disturbances lowered it, and relaxed its atoms and its period at a fixed area. The glass rearranged on that replacement, with atoms moving by up to 2.2 Å, so a site may have other neighbours than in the InGaZnO₄ stack. It is one model of many possible local structures.", "method": "Plane-wave PAW DFT in our DFT code, with waves that fade out about a cutoff of 510 eV and end at 561, the one k-point (¼, ¼, ¼) and 0.01 eV of Gaussian smearing. A model of springs sketched routes for this step, with its possible partners and the sides from which they meet. A learned potential followed those, and proposed 4 routes. The meta-GGA r²SCAN took a single point at each one's top, and relaxed the ends of each, with all atoms free in a fixed lattice. It ran a climbing-image nudged elastic band of five inner images on 1 of them. The screened hybrid HSE06 then relaxed that route's ends and band again. The values in the double range-separated hybrid HISS are single points on HSE06's structures. A charge's periodic images are removed by this study's own solution of Komsa and Pasquarello's model for layered dielectrics. A band edge is the bulk's in the same functional, lined up by the potential in its layer. Every functional's start, top and end were solved with a search for lower electronic states. This is one step at one site of one model, and another mechanism can be lower. The energies have no vibrations, tunnelling or temperature.", "known_errors": "Against 10 measured activation energies of H₂'s reaction with dangling bonds and of the H's loss, with zero-point terms, HSE06 was 0.35 eV off on average (16% of their size). That missed our marks, but beat predicting no change between like cases. The others' mean misses were: HISS 0.36 eV (17%), r²SCAN 0.39 eV (18%). At the Si and Ge of a channel, its barriers counted from H₂ in the gas were on average 0.33 eV too low (21%), and its energies to free an H atom 0.48 eV too high (18%). Some of the measured barriers count from H₂ dissolved in the oxide, which could move that first error by 0.1 eV (6%) either way. Those are all in Si, SiGe, SiC or SiO₂, and no other material's, passivant's or step's energy was checked. In 162 cases drawn at random, a wider search from another seed found a top over 0.1 eV lower in r²SCAN for 11, by up to 1.05 eV (65% of its barrier). In 124 cases, VASP's r²SCAN barrier on the same structures differed by 0.01 eV on average (0.9%).", "conventions": "The reaction energy is the end's less the start's. Each is this route's own local minimum, with the reactants or the products side by side, and their lowest form can lie well under it. Atoms keep their numbers in the clean stack, but for added ones and the site's own H, which follow those, and z runs across the layers. Each near atom is given in one periodic image, so a bond may cross the cell's edge. An IAO charge is an atom's charge in our DFT code's intrinsic atomic orbitals. This thin cell's gap is wider than the bulk's, so it can hold a carrier on atoms that it would leave in a thick layer.", "bonds_in_HSE06": {"broken": ["O82–Al149", "Al160–H271", "Al165–O222", "Al165–O269", "Al177–H271"], "formed": ["O82–Al176", "Al160–Al177", "Al162–O269", "O222–H271"]}, "barrier_eV": {"HSE06": 1.84, "HISS": 2.07, "r²SCAN": 1.92}, "reverse_barrier_eV": {"HSE06": 0.9, "HISS": 0.96, "r²SCAN": 0.77}, "reaction_energy_eV": {"HSE06": 0.94, "HISS": 1.12, "r²SCAN": 1.15}, "agreement_of_the_functionals": {"spread_of_the_barrier": "0.23 eV, or 12% of HSE06's barrier", "all_give_the_reaction_energy_one_sign": true}, "paths": {"HSE06": {"distance_along_it_angstrom": [0.0, 1.17, 2.03, 3.15, 4.01, 4.93, 5.87], "uncorrected_energy_eV": [0.0, 0.06, 0.24, 1.85, 1.23, 0.98, 0.95], "lengths_angstrom": {"O82–Al149": [2.16, 2.61, 2.63, 2.64, 2.65, 2.65, 2.66], "O82–Al176": [2.55, 2.12, 2.12, 2.11, 2.09, 2.08, 2.07], "Al160–Al177": [3.16, 3.19, 3.23, 2.91, 2.77, 2.74, 2.7], "Al160–H271": [1.61, 1.61, 1.57, 1.91, 2.49, 2.98, 3.64], "Al162–O269": [2.66, 2.14, 2.08, 2.07, 2.03, 1.99, 1.96], "Al165–O222": [2.09, 2.12, 2.69, 2.81, 2.88, 2.72, 2.87], "Al165–O269": [2.07, 2.5, 2.68, 2.72, 2.75, 2.72, 2.75], "Al177–H271": [1.68, 1.67, 1.66, 1.72, 2.11, 2.25, 2.17], "O222–H271": [2.34, 2.35, 2.23, 1.23, 0.96, 0.97, 0.98]}}, "r²SCAN": {"distance_along_it_angstrom": [0.0, 1.11, 1.97, 3.11, 3.93, 4.86, 5.74], "uncorrected_energy_eV": [0.0, 0.09, 0.28, 1.93, 1.45, 1.18, 1.16], "lengths_angstrom": {"O82–Al149": [2.13, 2.58, 2.62, 2.62, 2.64, 2.64, 2.64], "O82–Al176": [2.58, 2.17, 2.13, 2.13, 2.11, 2.09, 2.09], "Al160–Al177": [3.15, 3.19, 3.23, 2.9, 2.77, 2.75, 2.71], "Al160–H271": [1.61, 1.62, 1.57, 1.93, 2.49, 2.98, 3.62], "Al162–O269": [2.69, 2.19, 2.09, 2.08, 2.04, 1.99, 1.96], "Al165–O222": [2.1, 2.15, 2.71, 2.82, 2.89, 2.72, 2.87], "Al165–O269": [2.06, 2.46, 2.67, 2.71, 2.74, 2.71, 2.74], "Al177–H271": [1.68, 1.67, 1.66, 1.73, 2.1, 2.25, 2.17], "O222–H271": [2.34, 2.35, 2.23, 1.22, 0.97, 0.97, 0.98]}}}, "hydrogen's_vibrations_in_r²SCAN": {"moving_atoms_with_all_others_held": ["H271"], "harmonic_modes_per_cm": {"start": [702, 1027, 2182], "top": ["1188i", 651, 1856], "end": [480, 1193, 3387]}, "zero_point_energy_to_add_eV": {"barrier": {"H": -0.087, "D": -0.062}, "reverse_barrier": {"H": -0.158, "D": -0.112}, "reaction_energy": {"H": 0.071, "D": 0.05}}}, "rates": {"about": "Estimates as (kT/h) exp(−barrier/kT), with any zero-point term above, and with no entropy or tunnelling. They are for atoms that already lie as at that end, so the supply of a reactant isn't in them. A barrier under 0.15 eV has none, nor has a path with no top between its ends, or an end that is held or that lies over a dip. The isotope ratio is from the harmonic partition functions of the modes above. An error of 0.1 eV is a factor of 18 at 125 °C, and of 6 at 400 °C.", "forward at 125 °C": {"log10_per_second": {"HSE06": -9.3, "HISS": -12.2, "r²SCAN": -10.3}, "spread_in_decades": 2.9, "rate_over_that_with_D_for_every_moving_H": 2.2}, "forward at 400 °C": {"log10_per_second": {"HSE06": 0.0, "HISS": -1.7, "r²SCAN": -0.6}, "spread_in_decades": 1.7, "rate_over_that_with_D_for_every_moving_H": 1.7}, "reverse at 125 °C": {"log10_per_second": {"HSE06": 3.5, "HISS": 2.8, "r²SCAN": 5.2}, "spread_in_decades": 2.4, "rate_over_that_with_D_for_every_moving_H": 4.1}, "reverse at 400 °C": {"log10_per_second": {"HSE06": 7.6, "HISS": 7.1, "r²SCAN": 8.6}, "spread_in_decades": 1.5, "rate_over_that_with_D_for_every_moving_H": 2.4}}, "electrons_in_HSE06": {"gap of amorphous InGa₃Zn₂O₈, eV": 2.86, "start": {"iao_charges": {"H271": -0.28, "Al177": 1.29, "Al160": 1.29, "Al181": 1.35, "O222": -0.92}}, "top": {"iao_charges": {"H271": 0.16, "Al177": 1.15, "Al160": 0.96, "Al181": 1.33, "O222": -0.87}, "localised orbitals over the valence edge of amorphous InGa₃Zn₂O₈": [{"eV": 1.74, "spin": "both", "filling": 1.0, "largest_shares": {"H271": 0.25, "O222": 0.2, "Al160": 0.17, "Al177": 0.09}}]}, "end": {"iao_charges": {"H271": 0.4, "Al177": 0.97, "Al160": 0.95, "Al181": 1.25, "O222": -0.79}, "localised orbitals over the valence edge of amorphous InGa₃Zn₂O₈": [{"eV": 1.77, "spin": "both", "filling": 1.0, "largest_shares": {"Al160": 0.28, "Al177": 0.24, "O114": 0.09, "O73": 0.08}}]}}, "ends_in_HSE06": {"start": [{"atom": "H271", "bonds_angstrom": {"Al160": 1.613, "Al177": 1.684}, "bond_angles_degrees": [146.5]}, {"atom": "Al177", "bonds_angstrom": {"H271": 1.684, "O222": 1.757, "O214": 1.77, "O267": 1.803, "O114": 2.14}}, {"atom": "Al160", "bonds_angstrom": {"H271": 1.613, "O73": 1.725, "O244": 1.742, "O89": 1.79}, "bond_angles_degrees": [91.3, 95.3, 102.0, 106.9, 115.0, 136.3]}, {"atom": "Al181", "bonds_angstrom": {"O114": 1.745, "O135": 1.749, "O208": 1.785, "O73": 1.898}, "bond_angles_degrees": [86.0, 89.0, 110.3, 112.8, 123.4, 128.3]}, {"atom": "O222", "bonds_angstrom": {"Al162": 1.743, "Al177": 1.757, "Al165": 2.091}, "bond_angles_degrees": [90.5, 130.6, 137.3]}], "end": [{"atom": "H271", "bonds_angstrom": {"O222": 0.978}}, {"atom": "Al177", "bonds_angstrom": {"O214": 1.811, "O267": 1.865, "O222": 1.874, "O114": 1.992, "Al160": 2.705}}, {"atom": "Al160", "bonds_angstrom": {"O73": 1.75, "O244": 1.803, "O89": 1.866, "Al177": 2.705}, "bond_angles_degrees": [95.4, 103.2, 106.7, 110.8, 114.0, 125.9]}, {"atom": "Al181", "bonds_angstrom": {"O135": 1.758, "O114": 1.766, "O208": 1.794, "O73": 1.966}, "bond_angles_degrees": [84.9, 87.5, 108.3, 109.4, 118.8, 141.7]}, {"atom": "O222", "bonds_angstrom": {"H271": 0.978, "Al162": 1.831, "Al177": 1.874}, "bond_angles_degrees": [88.1, 93.6, 167.4]}]}, "near_atoms_in_HSE06_angstrom": {"start": {"H271": [-0.9, 0.39, 0.96], "O222": [0.99, 0.03, -0.38], "Al177": [0.42, 1.37, 0.61], "Al160": [-2.1, -0.52, 0.37], "O244": [-1.48, -1.3, -1.06], "Al165": [0.34, -1.89, -0.88], "O97": [0.43, -2.18, 0.98], "Al162": [2.15, -0.01, -1.68], "O212": [1.09, -1.32, -2.43], "O267": [0.33, 2.89, -0.35], "O214": [1.62, 1.37, 1.91], "O89": [-2.24, -1.57, 1.81], "O114": [-0.76, 2.35, 2.09], "Al170": [2.19, -2.29, 1.09], "O73": [-3.25, 0.72, 0.71], "O269": [2.32, -2.44, -0.62], "O93": [0.06, -0.81, 3.59], "Al181": [-2.44, 1.88, 1.98], "O207": [2.43, 1.58, -2.48], "O236": [-2.54, 2.45, -1.29], "O196": [0.29, 0.79, -4.03], "O197": [3.08, 2.7, -0.03], "O123": [3.9, 0.14, -1.2], "Ga28": [0.7, 2.77, 3.16], "Al152": [1.86, 4.02, -0.48], "Al142": [3.99, 2.08, -1.54], "O135": [-3.29, 1.03, 3.25], "Al176": [3.48, -1.78, -4.68], "O82": [3.03, -1.82, -7.18], "Al149": [2.34, -2.05, -9.22]}, "top, those over 0.1 Å from the start": {"H271": [0.0, 0.0, 0.0], "O222": [1.21, 0.18, -0.15], "Al177": [0.37, 1.51, 0.75], "Al160": [-1.85, -0.33, 0.35], "O244": [-1.62, -1.42, -1.06], "Al165": [0.02, -2.2, -1.02], "O97": [0.48, -2.27, 0.76], "Al162": [2.28, -0.26, -1.49], "O212": [0.96, -1.39, -2.28], "O214": [1.65, 1.51, 2.0], "O89": [-2.12, -1.46, 1.79], "Al170": [2.26, -2.16, 0.98], "O269": [2.71, -2.11, -0.68], "O93": [0.15, -0.73, 3.48], "O207": [2.45, 1.4, -2.38], "O196": [0.25, 0.72, -3.95], "O123": [4.05, 0.12, -1.16], "Ga28": [0.78, 2.84, 3.2], "Al176": [3.43, -1.8, -4.81], "O82": [3.03, -1.86, -6.89], "Al149": [2.2, -2.08, -9.38]}, "end, those over 0.1 Å from the start": {"H271": [1.09, 1.16, -1.15], "O222": [1.14, 0.45, -0.48], "Al177": [0.18, 1.43, 0.8], "Al160": [-1.88, -0.27, 0.4], "O244": [-1.58, -1.32, -1.04], "Al165": [0.01, -2.14, -1.0], "O97": [0.51, -2.08, 0.77], "Al162": [2.39, -0.37, -1.53], "O212": [1.01, -1.44, -2.29], "O89": [-2.13, -1.51, 1.78], "O114": [-0.75, 2.51, 2.19], "Al170": [2.27, -2.21, 1.01], "O73": [-3.35, 0.63, 0.73], "O269": [2.74, -2.09, -0.65], "Al181": [-2.36, 1.84, 1.92], "O207": [2.51, 1.35, -2.42], "O196": [0.25, 0.72, -3.91], "O123": [4.09, 0.12, -1.12], "Ga28": [0.76, 2.84, 3.21], "O135": [-3.19, 1.07, 3.26], "Al176": [3.42, -1.79, -4.83], "O82": [3.05, -1.86, -6.87], "Al149": [2.2, -2.08, -9.38]}}, "run_times": ["r²SCAN relaxation in our DFT code (270 atoms): 85 s on 16 vCPUs (AMD EPYC).", "r²SCAN single point with a search for lower states in our DFT code, 4 runs (270 atoms): 137 to 198 s each on 16 vCPUs (AMD EPYC).", "sketches of the reaction's routes from a model of springs: 5 s on 2 vCPUs (AMD EPYC).", "searches for saddles and their ends with a learned potential, and not DFT (270 atoms): 65 s on one shared H100.", "r²SCAN single point in our DFT code, 4 runs (270 atoms): 49 to 106 s each on 16 vCPUs (AMD EPYC, Intel Xeon).", "r²SCAN relaxation of a reaction's end in our DFT code, 8 runs (270 atoms): 95 to 396 s each on 16 vCPUs (AMD EPYC, Intel Xeon).", "r²SCAN elastic band in our DFT code (270 atoms): 763 s on 16 vCPUs (AMD EPYC).", "HSE06 relaxation in our DFT code (270 atoms): 25 s on one H200.", "HSE06 single point with a search for lower states in our DFT code (270 atoms): 588 s on 32 vCPUs (AMD EPYC).", "HSE06 relaxation of a reaction's end in our DFT code, 2 runs (270 atoms): 19 to 25 s each on one H200.", "HSE06 elastic band in our DFT code (270 atoms): 107 s on one H200.", "HSE06 single point with a search for lower states in our DFT code, 3 runs (270 atoms): 34 to 40 s each on one H200.", "HISS single point with a search for lower states in our DFT code, 3 runs (270 atoms): 56 to 96 s each on one H200.", "HISS single point with a search for lower states in our DFT code (270 atoms): 559 s on 32 vCPUs (AMD EPYC).", "r²SCAN displacements of hydrogen in our DFT code, 3 runs (270 atoms): 176 to 259 s each on 16 vCPUs (AMD EPYC, Intel Xeon)."]}